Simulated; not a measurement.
{"formula": "HfGe2", "space_group": "P6_222", "property": "plasma frequency and Fermi velocity", "method": {"name": "r²SCAN", "program": "The DFT code and BoltzTraP2 26.3.1", "known_error": "In our tests on 28 metals, its plasma frequencies missed the measured ones by 13% in the median and were mostly too high, most of all in the magnets Fe and FeSn, at 1.7 and 2.6 times the measured."}, "notes": ["BoltzTraP2 interpolated the bands from 126 irreducible k-points. The sums over the Fermi surface are at 300 K, without spin–orbit coupling. The plasma frequency is Drude's, unscreened. All electrons are taken to have one mean free path λ, which isn't calculated. Correlations that make electrons heavier are left out."], "values": {"plasma_frequency_eV": 5.28, "rms_fermi_velocity_1e5_m_per_s": 7.53, "resistivity_times_mean_free_path_1e-16_ohm_m2": 13.7, "lowest_plasma_frequency_eV": 4.99, "highest_plasma_frequency_eV": 5.42, "resistivity_times_mean_free_path_along_best_axis_1e-16_ohm_m2": 12.8, "resistivity_times_mean_free_path_along_worst_axis_1e-16_ohm_m2": 15.9}, "structure": {"cell": {"a": 5.103, "c": 7.015}, "sites": [["Hf", "3c", 0.5, 0, 0], ["Ge", "6i", 0.1644, 0.3288, 0]], "relaxed_in": "r²SCAN", "starting_structure": "a calculated one from the Alexandria database"}, "ground_state": {"method": "r²SCAN", "program": "dft", "energy_above_hull_meV_per_atom": 64, "magnetic_order": "none"}, "notes_on_the_results": {"notes": ["The plasma frequency is 5.42 eV in the ab plane and 4.99 along c, with a root mean square of 5.28. On their own k-mesh, these sums have 0.33 states per eV and atom at the Fermi level.", "The resistivity times λ is 12.8 × 10⁻¹⁶ Ω m² in the ab plane and 15.9 along c, with a harmonic mean of 13.7.", "The remaining notes are on the crystal's structure and ground state.", "The crystal lies 64 meV per atom above another structure of this formula, a measured one (COD 2310673) in space group Cmcm."]}, "run_times": {"this_property": ["r²SCAN single point with band energies, 2 runs (9 atoms, 384 k-points): 23 s (bands at 48 k-points) and 33 s (bands at 126 k-points) on 4 vCPUs (AMD EPYC).", "r²SCAN single point with band energies (9 atoms, 384 k-points, bands at 320 k-points): 23 s on 16 vCPUs (AMD EPYC).", "BoltzTraP2, band interpolation and Boltzmann transport, 2 runs (9 atoms, 4 bands): 8 s (48 irreducible k-points) and 8 s (126 irreducible k-points) on 4 vCPUs (Intel Xeon).", "Together these used 11 vCPU-minutes."]}}